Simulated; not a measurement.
{"formula": "MoS2", "space_group": "P6_3/mmc", "property": "phonon spectrum", "method": {"name": "harmonic phonons by finite displacements in r²SCAN+rVV10", "program": "Our DFT code for the forces and phonopy 4.13 for the interpolation, with our own scripts for the force constants and sums", "known_error": "In our tests of r²SCAN, 11 of 136 crystals with a measured structure had an imaginary mode, and in 7 crystals whose lowest mode was at 20i to 73i cm⁻¹, VASP's lay within 9 cm⁻¹ of it."}, "notes": ["The force constants are from frozen waves at 8 distinct wavevectors, on a superlattice that is at least 10 Å across.", "The LO–TO splitting is from Born charges and ε∞ found by perturbation theory in our DFT code with r²SCAN.", "The zone's boundary is listed only where a wave doubles the cell.", "The dispersion's lines are in the reciprocal axes of the conventional cell, and run from Γ up to the wave that doubles the primitive cell. A point with * is interpolated, which is least sure for the lowest branches, and can make a real mode imaginary. At ζ = 0 the longitudinal modes have their shift for that direction.", "A negative frequency is an imaginary one.", "The remaining notes are on the crystal's structure and ground state.", "A crystal with this formula and space group has been made, but this one began from another, predicted structure, and needn't have the same arrangement of atoms.", "The gap in r²SCAN+rVV10 is typically 20 to 30% too narrow, by our tests."], "caution": "Some of these results are doubtful; see the notes after them.", "structure": {"cell": {"a": 3.171, "c": 13.567}, "sites": [["Mo", "2c", "1/3", "2/3", 0.25], ["S", "4e", 0, 0, 0.1353]], "relaxed_in": "r²SCAN+rVV10", "starting_structure": "a calculated one from the Alexandria database"}, "values": {"has_imaginary_modes": true, "most_imaginary_frequency_cm-1": -20, "most_imaginary_at": "Γ", "highest_frequency_cm-1": 474, "optical_frequencies_at_gamma_cm-1": [-20, -20, 44, 284, 284, 285, 285, 385, 385, 385, 385, 410, 414, 471, 474], "frequencies_at_zone_boundary_cm-1": {"A": [-14, -14, -14, -14, 31, 31, 284, 284, 284, 284, 385, 385, 385, 385, 412, 412, 473, 473], "M": [157, 159, 175, 177, 235, 238, 308, 309, 330, 338, 360, 361, 365, 366, 388, 388, 406, 412], "L": [158, 158, 176, 176, 237, 237, 308, 308, 334, 334, 360, 360, 366, 366, 388, 388, 409, 409]}, "dispersion_cm-1": {"(ζ, 0, 0)": {"ζ = 0": [-20, -20, 0, 0, 0, 44, 284, 284, 285, 285, 385, 385, 385, 386, 410, 414, 471, 474], "ζ = 1/8*": [27, 52, 63, 66, 97, 99, 287, 289, 299, 301, 376, 377, 383, 383, 412, 416, 458, 460], "ζ = 1/4*": [87, 97, 117, 119, 178, 180, 296, 297, 327, 329, 359, 362, 377, 377, 413, 417, 424, 427], "ζ = 3/8*": [147, 148, 149, 152, 224, 226, 304, 305, 338, 343, 356, 358, 369, 369, 393, 395, 409, 414], "ζ = 1/2": [157, 159, 175, 177, 235, 238, 308, 309, 330, 338, 360, 361, 365, 366, 388, 388, 406, 412]}, "(ζ, ζ, 0)": {"ζ = 0": [-20, -20, 0, 0, 0, 44, 284, 284, 285, 285, 385, 385, 385, 386, 410, 414, 471, 474], "ζ = 1/6": [104, 113, 141, 142, 189, 191, 304, 305, 331, 334, 354, 356, 378, 379, 409, 412, 414, 414], "ζ = 1/4*": [163, 167, 184, 186, 220, 220, 321, 324, 335, 339, 348, 349, 377, 377, 380, 382, 398, 404], "ζ = 1/3": [185, 185, 186, 189, 240, 240, 315, 326, 340, 340, 344, 344, 372, 372, 382, 382, 391, 398], "ζ = 1/2": [157, 159, 175, 177, 235, 238, 308, 309, 330, 338, 360, 361, 365, 366, 388, 388, 406, 412]}, "(0, 0, ζ)": {"ζ = 0": [-20, -20, 0, 0, 0, 44, 284, 284, 285, 285, 385, 385, 385, 385, 410, 414, 472, 474], "ζ = 1/8*": [-19, -19, -4, -4, 9, 43, 284, 284, 285, 285, 385, 385, 385, 385, 410, 414, 472, 474], "ζ = 1/4*": [-18, -18, -8, -8, 17, 41, 284, 284, 285, 285, 385, 385, 385, 385, 411, 414, 472, 473], "ζ = 3/8*": [-16, -16, -11, -11, 24, 37, 284, 284, 285, 285, 385, 385, 385, 385, 411, 413, 472, 473], "ζ = 1/2": [-14, -14, -14, -14, 31, 31, 284, 284, 284, 284, 385, 385, 385, 385, 412, 412, 473, 473]}}, "density_of_states": {"bin_width_cm-1": 25, "percent_of_modes": [0, 1, 2, 2, 3, 4, 8, 6, 3, 4, 0, 4, 9, 11, 14, 15, 12, 1, 1], "percent_imaginary": "<0.1"}, "mean_frequency_cm-1": null, "zero_point_energy_meV_per_atom": null, "vibrational_entropy_J_per_K_mol_atoms": null, "isochoric_heat_capacity_J_per_K_mol_atoms": null}, "measured": ["Measured: highest zone-centre phonon 470 cm⁻¹ (300 K, infrared reflectivity)."], "ground_state": {"method": "r²SCAN+rVV10", "program": "our DFT code", "energy_above_hull_meV_per_atom": 24, "magnetic_order": "none"}, "notes_on_the_results": {"notes": ["There are imaginary modes at 2 of the 8 wavevectors that were calculated. The lowest calculated mode is 20i cm⁻¹ at Γ. It has 60% of its kinetic energy on Mo and 40% on S, and moves the atoms mostly perpendicular to c. So the crystal would probably distort at 0 K, unless zero-point motion prevents it. Heat can make such a structure stable, which harmonic phonons can't show.", "The optical frequencies at Γ are without the shift of the longitudinal modes, which takes none above the highest.", "The sums over the modes don't count as values, since they need every mode to be real. With every imaginary mode taken as a real one of the same size, the sums over the zone give a mean frequency of 295 cm⁻¹, a zero-point energy of 54.9 meV per atom, and at 298 K an entropy of 20.9 and a heat capacity of 20.8 J/(K·mol of atoms). The lowest gap in the spectrum runs from 240 to 284 cm⁻¹.", "The remaining notes are on the crystal's structure and ground state.", "The crystal lies 24 meV per atom above another structure of this formula, a measured one (COD 1531960) in space group P6_3/mmc too but with its atoms arranged differently."]}, "run_times": {"this_property": ["Our DFT code, r²SCAN+rVV10 single point (6 atoms, 432 k-points): 10 s on 4 vCPUs (AMD EPYC).", "Our DFT code, r²SCAN+rVV10 single point, 21 runs: from 11 s (6 atoms, 432 k-points) to 69 s (36 atoms, 72 k-points) on 16 vCPUs (AMD EPYC), summing to 11 min.", "Our DFT code, r²SCAN DFPT permittivity and Born charges with their ground state (6 atoms, 162 k-points, further k-points of its own for the field's response): 18 s on 4 vCPUs (AMD EPYC).", "phonopy, phonon spectrum and thermal properties from given force constants (6 atoms): 2 s on 4 vCPUs (Intel Xeon).", "phonopy, phonon density of states from given force constants (6 atoms): 2 s on 4 vCPUs (Intel Xeon).", "phonopy, phonon dispersion from given force constants (6 atoms): 1 s on 4 vCPUs (Intel Xeon).", "Together these used 2.9 vCPU-hours."]}}